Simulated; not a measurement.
{"formula": "ScWN3", "space_group": "R3c", "property": "point defect", "of": {"defect": "Mn on Sc's site"}, "method": {"name": "HSE06 supercell at one k-point, with the atoms held where r²SCAN left them after a search in PBEsol, and corrected for its size", "program": "VASP 6.6.1, with our DFT code for the band gap and the permittivities, and pydefect 0.10.1 for the correction", "known_error": "Twelve levels of V to Ni in five semiconductors, none an oxide or halide, lay 0.2 eV too near the valence band on average and up to 0.75."}, "notes": ["Charges from +5 to −2 were calculated, in a supercell of 80 atoms whose images lie 10.6 Å apart. There, at one mean-value k-point, away from Γ, VASP relaxed 47 defect structures with PBEsol, and then, with r²SCAN, the best at each charge that the defect held. A relaxation stops, often at its first step in the second functional, once it is predicted to gain under 4 meV more in the first or 8 meV in the second, and that gain is counted. One that runs out of steps may have up to 50 meV left. The size correction (after Kumagai and Oba) uses a static permittivity of 23 to 90 by axis.", "Only the nearest neighbours are listed, so longer bonds may be left out.", "The remaining notes are on the crystal's structure and ground state.", "The gap in r²SCAN is typically 20 to 30% too narrow, by our tests.", "With spin–orbit coupling a gap in r²SCAN is usually too narrow, so it needn't be nearer the real one than the gap without."], "caution": "Some of these results are doubtful; see the notes after them.", "structure": {"cell": {"a": 5.318, "c": 14.16}, "sites": [["Sc", "6a", 0, 0, 0], ["W", "6a", 0, 0, 0.2207], ["N", "18b", 0.0545, 0.3402, 0.2782]], "relaxed_in": "r²SCAN", "starting_structure": "a calculated one from the Alexandria database"}, "values": {"host_band_gap_eV": 2.44, "stable_charges": null, "transition_levels": [{"charges": "+5/+1", "above_valence_band_eV": null, "below_conduction_band_eV": null}, {"charges": "+1/-1", "above_valence_band_eV": null, "below_conduction_band_eV": null}]}, "ground_state": {"method": "r²SCAN", "program": "our DFT code", "energy_above_hull_meV_per_atom": 49, "magnetic_order": "none"}, "notes_on_the_results": {"notes": ["VASP then ran HSE06 on eight of the defect's structures and on the perfect cell, with the atoms held. Those are the states that were stable in r²SCAN or might become so, with any other spin that lay lowest in PBEsol but that neither of the two could hold, and the hybrid hasn't tested any other charge. The valence-band top is the perfect cell's highest level, moved by r²SCAN's step from its k-point to the true top, and the gap of 2.4 eV is HSE06's by our DFT code. These values leave out spin–orbit coupling, which narrows the ground state's gap by 0.11 eV.", "The study in r²SCAN has these doubts. The closed shell at a charge of +4 came out unstable beside a stable open one, from whose structure it wasn't started. So a lower form or spin of it may have been missed, and its energy and levels aren't settled. The hybrid ran only on its structures, so a level beside a charge of +4 isn't settled here either.", "As the Fermi level rises through the gap, the defect's charge seems to go from +5 to +1, then −1. (+5/+1) isn't settled, and came out 0.55 eV above the valence-band top and 1.89 eV below the conduction-band bottom. It takes more than one electron at once (negative U), and there the charge +4 lies 1.39 eV higher, +3 lies 0.26 eV higher and +2 lies 0.01 eV higher. (+1/−1) isn't settled, and came out 1.35 eV above the valence-band top and 1.09 eV below the conduction-band bottom. It takes more than one electron at once, but there the charge 0 lies 0.00 eV higher, so near that a negative U isn't shown.", "Counting from the valence-band top, the study from r²SCAN's energies, in the same gap, has (+5/+1) at 0.66 eV; (+1/−1) at 1.66 eV. Not all of that study's levels are settled.", "At a charge of +5, with one unpaired electron and 45% of the atoms' spin on one Mn, it has 6 N at 1.74 to 2.22 Å, where Sc had 6 N at 2.19 to 2.27 Å. At a charge of +1, with three unpaired electrons and 84% of the atoms' spin on one Mn, it has 6 N at 1.98 to 2.15 Å, where Sc had 6 N at 2.19 to 2.27 Å. At a charge of −1, with five unpaired electrons and 87% of the atoms' spin on one Mn, it has 6 N at 2.18 to 2.25 Å, where Sc had 6 N at 2.19 to 2.27 Å.", "In HSE06 some of the charge is in a band at a charge of −2, so that state is left out.", "At a charge of +3, HSE06 leaves a force of 2.0 eV/Å, net of any in the perfect cell, on an atom of a localised state that misses being stable by 0.26 eV, so that state might gain up to some tenths of an eV by relaxing.", "Where Mn has a partly filled d or f shell, its levels are less sure, since its structures and spins come from semilocal functionals, and a hybrid too can misplace such a shell. At a charge of +5 the host's own atoms have taken moments in the hybrid, which the runs without spin lack. That can make it far too stable, so these levels and energies can't be trusted. At a charge of +5 the correction for the cell's size is −0.1 eV. It takes the charge as a point, and hasn't been tested here at so high a charge, so what rests on that state is less sure than usual.", "HSE06 often makes so wide a gap too narrow, by a few tenths of an eV or, in the widest, by over 2 eV, so levels may lie further from one edge or both than is given, and one just inside the true gap may be missed."]}, "run_times": {"this_property": ["Our DFT code, r²SCAN single point (10 atoms, 108 k-points): 9 s on 4 vCPUs (AMD EPYC).", "Our DFT code, HSE06 single point with band energies (10 atoms, 108 k-points, bands at 4 k-points): 41 s on 16 vCPUs (AMD EPYC).", "Our DFT code, r²SCAN single point with band energies (10 atoms, 196 k-points, bands at 4 k-points): 10 s on 4 vCPUs (AMD EPYC).", "Our DFT code, r²SCAN DFPT Γ-point phonons, permittivity and Born charges with their ground state (10 atoms, 5×5×5 k-mesh, further k-points of its own for the field's response): 23 s on 16 vCPUs (AMD EPYC).", "pydefect, finite-size charge corrections, 55 runs: 2 to 4 s each on 4 vCPUs, summing to 2.0 min.", "Its runs, timed or not, include those on the perfect crystal, and the semilocal search for the defect's structures."]}}